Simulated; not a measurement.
{"formula": "TlMnMoO6", "space_group": "P312", "property": "band gap", "method": {"name": "HSE06, without phonons or spin–orbit coupling", "program": "dft", "known_error": "In our tests HSE06 left no gap in two magnets that are measured to have one of about 1 eV or more."}, "notes": ["The calculation keeps the crystal's symmetry, so it could miss a gap that needs orbitals or charges to order, or atoms to pair.", "Spin–orbit coupling, which is left out, can open a gap in a partly filled 4d or 5d shell.", "The remaining notes are on the crystal's structure and ground state.", "r²SCAN+U can choose the wrong magnetic order, or give one to a crystal that really has none."], "caution": "The crystal's structure or ground state is in some doubt; see the notes after the results.", "values": {"band_gap_eV": 0.0, "sizes_of_the_largest_moments_within_atomic_spheres_μB": {"Mn": 2.73}}, "structure": {"cell": {"a": 5.094, "c": 4.95}, "sites": [["Tl", "1a", 0, 0, 0], ["Mn", "1d", "1/3", "2/3", 0.5], ["Mo", "1f", "2/3", "1/3", 0.5], ["O", "6l", 0.0026, 0.3807, 0.2864]], "relaxed_in": "r²SCAN+U (U = 1.7 eV on Mn and 2.7 eV on Mo)", "starting_structure": "a calculated one from the Alexandria database"}, "ground_state": {"method": "r²SCAN+U", "program": "dft", "energy_above_hull_meV_per_atom": 93, "band_gap_eV": 0.0, "band_gap_with_spin_orbit_eV": 0.0, "magnetic_order": "ferromagnetic", "kind_of_order_is_decided_in_this_method": false}, "notes_on_the_results": {"notes": ["Neither spin has a gap at the Fermi level in HSE06.", "The remaining notes are on the crystal's structure and ground state.", "The magnetic order is undecided, since the lowest states are too close to rank with confidence.", "The crystal comes out as a metal with its U, which suits insulators: a U favours moments, and an order of charges or orbitals that would open a gap can be missed."]}, "run_times": {"this_property": ["HSE06 single point with band energies, 2 runs (9 atoms, 150 k-points, bands at 4 k-points, spin-polarised): 58 s to 2.0 min each on 16 vCPUs (Intel Xeon).", "PBEsol+U single point, 6 runs (9 atoms, 3×3×3 k-mesh, spin-polarised): 6 to 8 s each on 4 vCPUs (Intel Xeon), summing to 42 s.", "PBEsol+U search for the lowest filling of the orbitals (9 atoms, 3×3×3 k-mesh, spin-polarised, light settings): 42 s on 4 vCPUs (Intel Xeon).", "Together these used 54 vCPU-minutes."]}}